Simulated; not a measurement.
{"formula": "TlGaSe2", "space_group": "C2/c", "property": "band gap", "method": {"name": "HSE06, without phonons or spin–orbit coupling, but for the values that name the coupling", "program": "dft", "known_error": "In our tests on 56 compounds of Tl, Pb or Bi, HSE06 without spin–orbit coupling missed the measured gap by 0.5 eV on average, and was usually too wide."}, "notes": ["HSE06's band edges were sought on its k-mesh, at points where the ground state's bands lie at or near their edges, and where its own levels pointed to a narrower gap. So a place that symmetry doesn't fix is usually taken from those bands, and is only rough.", "The change that spin–orbit coupling makes to the gap is from HSE06 made self-consistent with it.", "HSE06's band edges weren't searched for again with the coupling, so its gap with that may really be narrower.", "In our tests on 16 gaps under 4 eV, HSE06 with the coupling was 0.2 eV narrower than measured on average, and it can be 1 eV narrower in an ionic crystal.", "Coordinates of k are in the reciprocal axes of the conventional cell."], "caution": "The crystal's structure or ground state is in some doubt; see the notes after the results.", "structure": {"cell": {"a": 10.753, "b": 10.746, "c": 15.628, "beta": 100.84}, "sites": [["Tl", "8f", 0.0471, 0.2002, 0.391], ["Tl", "8f", 0.2165, 0.4426, 0.119], ["Ga", "8f", 0.0999, 0.1839, 0.6622], ["Ga", "8f", 0.1475, 0.4311, 0.8405], ["Se", "4e", 0, 0.4337, 0.25], ["Se", "4e", 0, 0.9546, 0.25], ["Se", "8f", 0.0499, 0.306, 0.9361], ["Se", "8f", 0.2045, 0.0632, 0.5667], ["Se", "8f", 0.2391, 0.1936, 0.2469]], "relaxed_in": "r²SCAN+rVV10", "starting_structure": "a measured one from the Crystallography Open Database"}, "values": {"band_gap_eV": 1.81, "gap_type": "indirect", "valence_top_at": "Γ", "conduction_bottom_at": "near k = (0, 0.24, 0)", "least_direct_gap_eV": 1.91, "least_direct_gap_at": "near k = (0, 0.13, 0)", "band_gap_with_spin_orbit_eV": 1.58, "least_direct_gap_with_spin_orbit_eV": 1.67}, "measured": ["Measured: band gap 1.93 eV.", "Measured: band gap 1.95 eV (monoclinic, indirect)."], "ground_state": {"method": "r²SCAN+rVV10", "program": "dft", "energy_above_hull_meV_per_atom": 0, "band_gap_eV": 1.52, "band_gap_with_spin_orbit_eV": 1.29, "magnetic_order": "none"}, "notes_on_the_results": {"notes": ["At their nearest, the two edges' k-points lie 0.14 Å⁻¹ apart.", "The remaining notes are on the crystal's structure and ground state.", "The ground state's band edges weren't searched for again with spin–orbit coupling, so its gap with that may be too wide."]}, "run_times": {"this_property": ["HSE06 single point with band energies (32 atoms, 12 k-points, bands at 5 k-points): 83 s on 32 vCPUs (Intel Xeon).", "HSE06 single point with band energies (32 atoms, 9 k-points, bands at 2 k-points): 26 s on 32 vCPUs (AMD EPYC).", "HSE06+SOC single point with band energies (32 atoms, 9 k-points, bands at 2 k-points): 3.4 min on 32 vCPUs (AMD EPYC).", "Together these used 2.8 vCPU-hours."]}}